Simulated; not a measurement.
{"formula": "Mg2Fe3Sb", "space_group": "R-3m", "property": "orbital make-up of the electronic states", "method": {"name": "r²SCAN, with Löwdin's projections of the states", "program": "our DFT code", "known_error": "In our tests on 61 crystals, our DFT code and VASP agreed within 0.05 eV on a centre and 1 point on a share nine times in ten, but another choice of orbitals often changes a share by 10 to 60% of itself, and typically moves a centre by 0.1 eV, or by 0.3 for an early metal's d and 0.7 for a metal's p."}, "notes": ["Our DFT code projects the states on free atoms' orbitals, made orthogonal by Löwdin's method, and our own script averages over energy, so counts and shares are approximate.", "A shell's centre is the mean energy of the middle 80% of its filled states, over all its element's atoms, and its marks are the means around their 10% and 90% points. Its count includes its share of the bonds, so a formally empty shell has one too.", "Energies are from the Fermi level, and states are counted down to −12 eV, or −17 for Sb 5s and Sb 5p. A shell may have gaps between its marks, so its centre is a mean and needn't be a level. Weight in a distant band can pull a mark far out, and the centre too.", "Densities of states are of both spins, and are converged to about 5%, except beside narrow peaks and in dips. Those at the Fermi level are averaged over about 0.1 eV, so beside a steep edge they take in its tail.", "The rest of the states lies in shells that aren't named, such as most elements' outer s, or in no orbital, as between the atoms. Most metals' empty p shells aren't projected on, so their neighbours' counts and shares take in part of that weight.", "These states are calculated without spin–orbit coupling, which would split Sb 5p.", "The remaining notes are on the crystal's structure and ground state.", "r²SCAN puts the magnetic metals Cr, Fe and Co too low in energy beside many of their compounds, so one that has been made can seem unstable, most of all where that element is among its competing phases.", "r²SCAN can give a metal moments that are too large, or that the real one lacks, and can choose the wrong order."], "structure": {"cell": {"a": 5.152, "c": 12.735}, "sites": [["Mg", "6c", 0, 0, 0.3793], ["Fe", "9d", 0.5, 0, 0.5], ["Sb", "3a", 0, 0, 0]], "relaxed_in": "r²SCAN", "starting_structure": "a guess, made by putting other elements into a structure that a learned potential had relaxed, and scaling its cell"}, "values": {"filled_shells": {"Fe 3d": {"electrons_per_atom": 6.9, "centre_eV": -2.54, "lower_mark_eV": -4.2, "upper_mark_eV": -0.7}, "Sb 5s": {"electrons_per_atom": 1.7, "centre_eV": -10.86, "lower_mark_eV": -11.7, "upper_mark_eV": -5.0}, "Sb 5p": {"electrons_per_atom": 4.1, "centre_eV": -4.69, "lower_mark_eV": -6.6, "upper_mark_eV": -1.7}}, "states_at_the_fermi_level_per_eV_per_atom": 0.71, "mean_states_per_eV_per_atom_in_ranges_from_the_fermi_level": {"−1.5 to 0 eV": 0.81, "−0.3 to 0 eV": 0.72, "0 to 0.3 eV": 0.59, "0 to 1.5 eV": 0.58}, "shares_at_the_fermi_level_percent": {"Fe 3d": 64, "Sb 5p": 4, "Sb 5s": 1, "the rest": 31}, "states_at_the_fermi_level_per_eV_per_atom_of_its_element": {"Fe 3d": 0.91, "Sb 5s": 0.045, "Sb 5p": 0.16}}, "ground_state": {"method": "r²SCAN", "program": "our DFT code", "energy_above_hull_meV_per_atom": 284, "magnetic_order": "antiferromagnetic"}, "notes_on_the_results": {"notes": ["Within 1.5 eV of the Fermi level the density of states, per eV and atom and averaged over about 0.1 eV, is highest (1.16) at −1.20 eV. Within 1.5 eV of the Fermi level it is lowest (0.25) at +0.65 eV."]}, "run_times": {"this_property": ["Our DFT code, r²SCAN single point with density of states (12 atoms, 8×8×8 k-mesh, 15×15×15 k-mesh for the density of states, spin-polarised): 49 s on 16 vCPUs (AMD EPYC)."]}}